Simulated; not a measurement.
{"formula": "Ti2Co2BiSb", "space_group": "Pm", "property": "spin–orbit splittings at the band edges", "method": {"name": "r²SCAN with spin–orbit coupling", "program": "dft", "known_error": "In our tests on 11 semiconductors with no atom heavier than tellurium, r²SCAN's split-off energies were typically 5% under the measured ones (in Carrier and Wei, arXiv:cond-mat/0403409), while its gaps are usually too narrow, and its spin splittings have had only one test against measurement (Sakano et al., arXiv:1205.3005)."}, "notes": ["The bands, and so the gap, were made self-consistent with spin–orbit coupling, with no atom moved.", "Coordinates of k are in the reciprocal axes of the conventional cell.", "The remaining notes are on the crystal's structure and ground state.", "r²SCAN puts the magnetic metals Cr, Fe and Co too low in energy beside many of their compounds, so one that has been made can seem unstable, most of all where that element is among its competing phases."], "caution": "The crystal's structure or ground state is in some doubt; see the notes after the results.", "values": {"r²SCAN_gap_without_the_coupling_eV": 1.08, "r²SCAN_gap_with_the_coupling_eV": 1.04, "valence_top_at": "Γ", "conduction_bottom_at": "near k = (0.08, 0.5, −0.08)", "valence_spin_splitting_meV": 0, "valence_spin_splitting_coefficient_α_eV_Å": 0.07, "conduction_spin_splitting_meV": 8, "conduction_spin_splitting_coefficient_α_eV_Å": 0.12}, "structure": {"cell": {"a": 10.252, "b": 4.182, "c": 10.267, "beta": 109.5}, "sites": [["Ti", "1a", 0, 0, 0], ["Ti", "1a", 0.2448, 0, 0.7509], ["Ti", "1a", 0.4966, 0, 0.5038], ["Ti", "1a", 0.7462, 0, 0.2584], ["Ti", "1b", 0.1218, 0.5, 0.3845], ["Ti", "1b", 0.3713, 0.5, 0.1278], ["Ti", "1b", 0.6197, 0.5, 0.8759], ["Ti", "1b", 0.8744, 0.5, 0.6261], ["Co", "1a", 0.0015, 0, 0.752], ["Co", "1a", 0.2444, 0, 0.5075], ["Co", "1a", 0.5018, 0, 0.2585], ["Co", "1a", 0.7463, 0, 0.0022], ["Co", "1b", 0.1236, 0.5, 0.1221], ["Co", "1b", 0.3678, 0.5, 0.8736], ["Co", "1b", 0.6161, 0.5, 0.6236], ["Co", "1b", 0.8725, 0.5, 0.3853], ["Bi", "1a", 0.2466, 0, 0.2548], ["Bi", "1a", 0.4962, 0, 0.0034], ["Bi", "1a", 0.7476, 0, 0.7519], ["Bi", "1b", 0.873, 0.5, 0.1297], ["Sb", "1a", 0.9965, 0, 0.504], ["Sb", "1b", 0.1225, 0.5, 0.876], ["Sb", "1b", 0.371, 0.5, 0.6283], ["Sb", "1b", 0.6213, 0.5, 0.3796]], "relaxed_in": "r²SCAN", "starting_structure": "a calculated one from the Open Quantum Materials Database"}, "ground_state": {"method": "r²SCAN", "program": "dft", "energy_above_hull_meV_per_atom": 2, "magnetic_order": "none"}, "notes_on_the_results": {"notes": ["Without the coupling, the valence edge at Γ has three levels within 23 meV. With it, the second pair of levels there lies 18 meV lower than the first, and the third 119 meV lower. The closest fit to one threefold level has a split-off energy of 109 meV. That doesn't count as a value, since without the coupling another level lies 319 meV lower, and the coupling here may be strong enough to mingle the two.", "Without the coupling, the conduction edge isn't a threefold level that lies clear of the other bands, so it gets no split-off energy.", "Spins at the valence edge: the band's two branches lie within 1 meV of each other. Near Γ they part by 2αk, with a linear coefficient α of 0.07 eV Å along [0 1 0] and next to nothing across it. The spins keep mostly to one axis, roughly along [1 0 −3]. Their component along it makes up 99% of their squared length, with each direction of k weighted by its splitting squared. But the spin–orbit field that splits the branches keeps less to one axis than the spins do, since they follow it more fully along some axes than along others. The field's share, which is the largest α² over the sum of α² along α's three principal axes, is 92%, and counts as the overall share. Rashba's pattern makes up 56% of the spins' squared length, with the same weights.", "Spins at the conduction edge: the band's two branches lie 8.3 meV apart. The edge lies 0.062 Å⁻¹ from the zone-boundary point k = (0, 0.5, 0), where time reversal makes them meet, and 2.3 meV lower than the band there. Near that point they part by 2αk, with a linear coefficient α of 0.12 eV Å roughly along [2 0 −3], 0.10 along [0 1 0], and next to nothing at right angles to both. The spins circle round the point at right angles to k, in Rashba's pattern. Their component along any one axis makes up at most 55% of their squared length, with each direction of k weighted by its splitting squared. Rashba's pattern makes up 99% of the spins' squared length, with the same weights.", "The remaining notes are on the crystal's structure and ground state.", "Without spin–orbit coupling, a narrow gap in r²SCAN of a compound of Sb, Te, Hg or Tl can be too wide as well as too narrow."]}, "run_times": {"this_property": ["r²SCAN+SOC single point with band energies (24 atoms, 24 k-points, with a search for the band edges over many further k-points): 4.2 min on 16 vCPUs (AMD EPYC)."]}}